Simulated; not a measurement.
{"formula": "Cr4Ga2CN", "space_group": "P-3m1", "property": "altermagnetism and spin splitting", "method": {"name": "r²SCAN", "program": "dft", "known_error": "Its classing of a given order agreed with a second analysis for all 137 antiferromagnets in our tests, so it is as sure as the calculated order and structure."}, "notes": ["The remaining notes are on the crystal's structure and ground state.", "r²SCAN can give a metal moments that are too large, or that the real one lacks, and can choose the wrong order."], "caution": "The crystal's structure or ground state is in some doubt; see the notes after the results.", "values": {"is_altermagnet": false, "largest_spin_moment_within_a_sphere_μB": 2.23}, "structure": {"cell": {"a": 2.888, "c": 12.897}, "sites": [["Cr", "2d", "1/3", "2/3", 0.0879], ["Cr", "2d", "1/3", "2/3", 0.4101], ["Ga", "2d", "1/3", "2/3", 0.7523], ["C", "1a", 0, 0, 0], ["N", "1b", 0, 0, 0.5]], "relaxed_in": "r²SCAN", "starting_structure": "a calculated one, made by putting other elements into a structure from the Materials Project or the Crystallography Open Database and relaxing it with the learned potential PET-OMat"}, "ground_state": {"method": "r²SCAN", "program": "dft", "energy_above_hull_meV_per_atom": 23, "magnetic_order": "antiferromagnetic"}, "notes_on_the_results": {"notes": ["In the calculated order, spins are opposed in 1/3 of the Cr1–Cr1 pairs at 2.81 Å and in 1/3 of the Cr2–Cr2 pairs at 2.86 Å. An element's sites are numbered as they come in the structure. The real crystal's pattern can be another.", "It isn't an altermagnet, since a translation takes one spin's atoms to the other's, which makes the two spins' bands the same at every k-point. None of the orders that were searched is one.", "The remaining notes are on the crystal's structure and ground state.", "In its magnetic order, a distortion strains the crystal by up to 2.1% and shifts atoms by up to 0.05 Å, which is averaged out in the structure that is given."]}}